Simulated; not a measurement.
{"formula": "BaSm2CoO5", "space_group": "Immm", "property": "phonon spectrum", "method": {"name": "harmonic phonons by finite displacements in r²SCAN+U", "program": "Our DFT code for the forces and phonopy 4.13 for the interpolation, with our own scripts for the force constants and sums", "known_error": "In our tests of r²SCAN, 11 of 136 crystals with a measured structure had an imaginary mode, and in 7 crystals whose lowest mode was at 20i to 73i cm⁻¹, VASP's lay within 9 cm⁻¹ of it."}, "notes": ["The force constants are from frozen waves at 6 distinct wavevectors, on a superlattice that is at least 7 Å across.", "Its magnetic state has less symmetry than its space group, as has any distortion that comes with it, which can split modes, and where it makes two kinds of one named point, the softer is listed.", "The LO–TO splitting is from Born charges and ε∞ found by perturbation theory in our DFT code with PBEsol+U, on the crystal as relaxed in PBEsol+U, with a U of 3.32 eV on Co, so the longitudinal modes and the highest frequency are less sure than the rest.", "The optical frequencies at Γ are without the shift of the longitudinal modes.", "The zone's boundary is listed only where a wave doubles the cell.", "The dispersion's lines are in the reciprocal axes of the conventional cell, and run from Γ up to the wave that doubles the primitive cell. A point with * is interpolated, which is least sure for the lowest branches, and can make a real mode imaginary. At ζ = 0 the longitudinal modes have their shift for that direction. On a superlattice under 10 Å across, a low mode with * can be off by half or more, as one was in our test of HfVGe. The moments make some equivalent directions unlike. Each line is only one of those, and its indices don't say which.", "A negative frequency is an imaginary one.", "Wavevectors q are in the reciprocal axes of the conventional cell.", "Our tests of these vibrations against measurement had no crystal with a partly filled 4f shell in the core.", "The remaining notes are on the crystal's structure and ground state.", "Sm is calculated as trivalent, with its 4f electrons held in the core, so their moment and levels are left out. Its PAW file is pslibrary's, regenerated with an added f projector that was set by agreement with VASP.", "Sm's empty 4f level may really lie below the conduction band, and narrow the gap.", "In our tests on oxides, the gap in r²SCAN with a U missed measured ones by 0.5 eV on average, and was about as often too wide as too narrow.", "r²SCAN+U can choose the wrong magnetic order, or give one to a crystal that really has none."], "caution": "Some of these results are doubtful; see the notes after them.", "structure": {"cell": {"a": 3.79, "b": 5.889, "c": 11.718}, "sites": [["Ba", "2a", 0, 0, 0], ["Sm", "4j", 0.5, 0, 0.2969], ["Co", "2c", 0.5, 0.5, 0], ["O", "2d", 0.5, 0, 0.5], ["O", "8l", 0, 0.2421, 0.3523]], "relaxed_in": "r²SCAN+U (U = 2.3 eV on Co)", "starting_structure": "a measured one from the Crystallography Open Database"}, "values": {"has_imaginary_modes": true, "most_imaginary_frequency_cm-1": -53, "most_imaginary_at": "Γ", "highest_frequency_cm-1": 774, "optical_frequencies_at_gamma_cm-1": [-53, 28, 99, 106, 123, 150, 173, 175, 176, 200, 205, 246, 252, 292, 296, 312, 326, 371, 389, 407, 416, 504, 552, 741], "highest_longitudinal_frequency_at_gamma_cm-1": 774, "frequencies_at_zone_boundary_cm-1": {"q = (0, 0, 1)": [-23, 22, 58, 78, 93, 109, 114, 130, 140, 143, 173, 175, 191, 197, 236, 251, 278, 306, 322, 337, 390, 426, 445, 471, 520, 585, 741], "q = (0, 1/2, 1/2)": [24, 29, 74, 79, 97, 99, 112, 131, 152, 169, 173, 182, 201, 255, 267, 281, 309, 313, 319, 327, 390, 401, 448, 456, 541, 545, 741], "q = (1/2, 1/2, 0)": [73, 75, 82, 104, 108, 130, 135, 141, 147, 158, 188, 210, 239, 241, 283, 291, 328, 331, 338, 374, 388, 389, 423, 429, 483, 514, 735], "q = (1/2, 0, 1/2)": [74, 75, 78, 99, 106, 125, 134, 137, 138, 152, 174, 199, 217, 230, 278, 286, 306, 324, 356, 359, 366, 382, 419, 426, 514, 523, 735]}, "dispersion_cm-1": {"(ζ, 0, 0)": {"ζ = 0": [-53, 0, 0, 0, 51, 99, 106, 123, 150, 173, 175, 200, 205, 205, 246, 252, 296, 312, 326, 371, 389, 407, 416, 440, 504, 552, 774], "ζ = 1/2*": [73, 74, 77, 100, 120, 124, 130, 141, 144, 145, 178, 183, 213, 239, 264, 302, 304, 325, 355, 359, 366, 383, 415, 432, 506, 529, 735], "ζ = 1": [-23, 22, 58, 78, 93, 109, 114, 130, 140, 143, 173, 175, 191, 197, 236, 251, 278, 306, 322, 337, 390, 426, 445, 471, 520, 585, 741]}, "(0, ζ, 0)": {"ζ = 0": [-39, 0, 0, 0, 28, 99, 123, 124, 156, 173, 175, 176, 200, 205, 246, 292, 296, 312, 322, 326, 389, 407, 416, 504, 514, 552, 741], "ζ = 1/2*": [24, 65, 73, 73, 83, 99, 100, 133, 165, 168, 173, 188, 193, 257, 261, 278, 309, 314, 315, 329, 394, 406, 439, 463, 538, 546, 741], "ζ = 1": [-23, 22, 58, 78, 93, 109, 114, 130, 140, 143, 173, 175, 191, 197, 236, 251, 278, 306, 322, 337, 390, 426, 445, 471, 520, 585, 741]}, "(0, 0, ζ)": {"ζ = 0": [-53, 0, 0, 0, 28, 106, 109, 123, 150, 173, 175, 176, 205, 214, 246, 252, 292, 296, 326, 371, 385, 389, 416, 504, 516, 566, 741], "ζ = 1/2*": [-39, 23, 35, 53, 77, 103, 104, 120, 138, 169, 175, 181, 202, 204, 242, 249, 283, 303, 324, 348, 387, 414, 429, 487, 519, 577, 741], "ζ = 1": [-23, 22, 58, 78, 93, 109, 114, 130, 140, 143, 173, 175, 191, 197, 236, 251, 278, 306, 322, 337, 390, 426, 445, 471, 520, 585, 741]}}, "density_of_states": {"bin_width_cm-1": 40, "percent_of_modes": [2, 9, 11, 13, 9, 5, 8, 8, 8, 7, 6, 3, 4, 3, 0, 0, 0, 0, 4, 0], "percent_imaginary": 0.5}, "mean_frequency_cm-1": null, "zero_point_energy_meV_per_atom": null, "vibrational_entropy_J_per_K_mol_atoms": null, "isochoric_heat_capacity_J_per_K_mol_atoms": null}, "ground_state": {"method": "r²SCAN+U", "program": "our DFT code", "energy_above_hull_meV_per_atom": 0, "magnetic_order_without_4f_moments": "antiferromagnetic"}, "notes_on_the_results": {"notes": ["There are imaginary modes at 2 of the 6 wavevectors that were calculated. The lowest calculated mode is 53i cm⁻¹ at Γ. It has 40% of its kinetic energy on O, 28% on Co, 17% on Sm and 15% on Ba, and moves the atoms mostly along b. O moves furthest. So the crystal would distort at 0 K, unless zero-point motion prevents it. Heat can make such a structure stable, which harmonic phonons can't show.", "The sums over the modes don't count as values, since they need every mode to be real. With every imaginary mode, which is 0.5% of all, taken as a real one of the same size, the sums over the zone give a mean frequency of 265 cm⁻¹, a zero-point energy of 49.4 meV per atom, and at 298 K an entropy of 26.7 and a heat capacity of 21.2 J/(K·mol of atoms). The lowest gap in the spectrum runs from 585 to 735 cm⁻¹.", "The forces are those of its calculated antiferromagnetic order at 0 K."]}, "run_times": {"this_property": ["Our DFT code, r²SCAN+U single point, 82 runs (spin-polarised): from 20 s (18 atoms, 96 k-points) to 3.7 min (36 atoms, 48 k-points) on 16 vCPUs, summing to 85 min.", "Our DFT code, PBEsol+U single point, 4 runs (18 atoms, spin-polarised): from 17 s (36 k-points) to 21 s (30 k-points, light settings) on 4 vCPUs (Intel Xeon), summing to 74 s.", "Our DFT code, PBEsol+U single point (18 atoms, 180 k-points, spin-polarised): 16 s on 16 vCPUs (AMD EPYC).", "Our DFT code, PBEsol+U search for the lowest filling of the orbitals, 2 runs (18 atoms, 12 k-points, spin-polarised, light settings): 10 to 31 s each on 4 vCPUs (Intel Xeon).", "Our DFT code, PBEsol+U relaxation (18 atoms, 36 k-points, spin-polarised, 6 steps): 30 s on 16 vCPUs (AMD EPYC).", "Our DFT code, PBEsol+U single point with band energies, 3 runs (18 atoms, 180 k-points, spin-polarised): from 11 s (bands at 22 k-points) to 69 s (bands at 107 k-points) on 16 vCPUs, summing to 93 s.", "Our DFT code, PBEsol+U DFPT permittivity and Born charges with their ground state (18 atoms, 60 k-points, 96-point k-mesh for the field's response in a reduced basis, spin-polarised): 2.9 min on 16 vCPUs (AMD EPYC).", "phonopy, phonon spectrum and thermal properties from given force constants (9 atoms): 4 s on 4 vCPUs (AMD EPYC).", "phonopy, phonon density of states from given force constants (9 atoms): 3 s on 4 vCPUs (AMD EPYC).", "phonopy, phonon dispersion from given force constants (9 atoms): 2 s on 4 vCPUs (AMD EPYC).", "Together these used 24 vCPU-hours."]}}